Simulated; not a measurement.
{"subject": "Segregation of O as an interstitial to the metastable form of the coincidence interface of tetragonal MoSi2(110) with O-terminated α-quartz SiO2(0001)", "series": ["Guests as interstitials at the metastable form of the coincidence interface of tetragonal MoSi2(110) with O-terminated α-quartz SiO2(0001), in which the guest changes", "O as an interstitial at the interfaces of MoSi2 (C11b), in which the other material or the faces that meet changes"], "method": "Plane-wave PAW r²SCAN, at a cutoff of 540 eV, with no spin–orbit coupling, zero-point energy or entropy. The periodic cell has 260 sites and one guest for every 1.59 nm² of the interface, 13.6 Å from its images. Its size is fixed, and its second interface, whose atoms are held, is 11.6 Å away across the MoSi2. The learned potential PET-MAD proposed forms at the interface from 66 starts. r²SCAN relaxed 7 of those forms, mostly the likeliest to be lowest. The perfect crystal, in a cell of 81 sites, was searched likewise. The potential also started the guest on the host's sites, with that atom pushed into a hole or onto the face, and in further holes. Forms that DFT found lower from those are included. Throughout, the perfect crystal included, the guest is an added atom. It may prefer another sort of site, which isn't compared here. A guest beside a vacancy wasn't tried, and a large one may lie lower there. Nor was it tried on the sites of the SiO2 or inside that, where it may lie lower. Relaxations ran to 0.015 eV/Å, looser than the program's default, on 2 k-points with a Gaussian smearing of 0.25 eV. Each energy is a single point on 16 k-points, at a smearing of 0.15 eV, with a search for lower electronic states, extrapolated to no smearing. In those the program solves a few k-points and interpolates to the rest, which isn't its default, and the search's trials take a coarser mesh. The other cells' meshes are about as dense. The other methods are such single points on r²SCAN's lowest structures, scaled to their own volume of MoSi2: PBEsol (510 eV, lengths × 0.9978) and RPBE (510 eV, lengths × 1.0101). Neighbours are an element's atoms up to 1.25 times as far as its nearest. A segregation energy is a form's energy less that of the guest's lowest form in the perfect crystal, so a negative one means that the interface binds it. The perfect crystal's lowest form was also relaxed in r²SCAN in a cell of 432 sites. That changes its lowest energy by -0.08 eV in r²SCAN, -0.08 eV in PBEsol and -0.08 eV in RPBE, and the segregation energies count from there. Whether the guest would dissolve or precipitate isn't tested.", "known_errors": "In our tests on 6 cases at interfaces, twice the area moved the lowest segregation energy by 0.04 eV on average (8% of the mean size, and at most 0.11 eV), and the change in the work of separation by 0.07 eV on average (8% of the mean size, and at most 0.18 eV). Harder searches on other potentials found a form over 0.05 eV lower, in the bulk or at the interface, in none of 20 random cases, and on the faces in 4 of 20. None of those tests had a compound wire or SiO2. An added guest in a conducting compound has many forms. In MoSi2 and WSi2 a defect's energy can converge slowly with the cell's size. So a weak binding's sign may differ at a lower coverage. ", "lab_check": "Too few measurements could be compared to pass or fail our segregation energies at interfaces. Against the only one, a loosely measured enthalpy at Al's interface with Al₂O₃, r²SCAN bound the guest too weakly, by 57% of the measured size.", "clean_interface": {"method": "r²SCAN", "surface_cells_of_wire_and_partner": [9, 7], "angle_between_their_shortest_lattice_vectors_deg": 19.0, "wire_strain_percent": 0, "partner_principal_strains_percent": [4.4, 4.0], "wire_thickness_A": 11.6, "partner_thickness_A": 11.4, "wire_atoms_in_a_full_layer": 27, "wire_atoms_added_at_the_interface": 6, "wires_outer_layers": [{"atoms": 6, "spacing_from_the_partners_first_layer_A": 0.78}, {"atoms": 27, "spacing_from_the_partners_first_layer_A": 2.94}], "pairs_across_the_interface": {"Mo-O": {"shortest_A": 1.95, "within_2.64_A": {"pairs_per_nm2": 1.3, "mean_A": 2.05}}, "Mo-Si": {"shortest_A": 3.42}, "Si-O": {"shortest_A": 1.62, "within_2.12_A": {"pairs_per_nm2": 7.5, "mean_A": 1.64}}, "Si-Si": {"shortest_A": 2.99}}, "work_of_separation_J_m2": 5.2, "parted_face": "The faces keep the interface's own arrangement or number of atoms, so they aren't both perfect.", "work_of_adhesion_against_a_perfect_face_J_m2": 4.78, "work_of_parting_one_layer_within_the_wire_J_m2": 3.61, "bonds_that_the_partners_bare_face_formed_A": {"O-O": [1.46, 1.46, 1.59, 1.61, 1.62]}, "partner": "Every layer of it has distorted, by 0.37 to 0.95 Å.", "found_by": "learned potentials' searches over translations and the number of the wire's formula units, with the lowest forms relaxed in r²SCAN. The orientation and termination were chosen, and the interface was kept sharp.", "antisites": "The clean interface already has Mo near a site of the crystal's Si (1.1 Å from the plane). Sites here are named by their atoms in the clean cell. So a guest or vacancy in such an atom's place is really on the other sublattice, and its binding includes that antisite's removal, while the other element in its place restores the crystal's order."}, "doubts": ["Some of these results are doubtful; see the notes after them."], "in_the_perfect_crystal": [{"form": "interstitial", "r²SCAN": {"nearest_site_of_the_clean_cell_A": 1.65, "guest_to_neighbours_A": {"Si": [1.79, 1.79], "Mo": [2.04, 2.04]}, "guest_Voronoi_volume_A3": 8.7, "largest_move_of_the_host_A": 0.22, "guest_Bader_charge_e": -1.67}}, {"form": "interstitial", "r²SCAN": {"nearest_site_of_the_clean_cell_A": 1.19, "guest_to_neighbours_A": {"Si": [1.6, 1.74], "Mo": [1.98]}, "guest_Voronoi_volume_A3": 9.4, "largest_move_of_the_host_A": 0.45, "guest_Bader_charge_e": -1.73, "above_the_lowest_eV": 0.14}}], "at_the_interface": [{"form": "interstitial, 0.8 Å from the plane, towards the SiO2", "such_places_per_nm2": 0.63, "r²SCAN": {"nearest_site_of_the_clean_cell_A": 1.93, "guest_to_neighbours_A": {"Si": [1.69], "Mo": [1.88]}, "guest_Voronoi_volume_A3": 15.1, "largest_move_of_the_host_A": 0.57, "guest_Bader_charge_e": -1.34, "segregation_energy_eV": -5.33}}, {"form": "interstitial, on the plane", "such_places_per_nm2": 0.63, "r²SCAN": {"nearest_site_of_the_clean_cell_A": 1.75, "guest_to_neighbours_A": {"Si": [1.69, 1.72]}, "guest_Voronoi_volume_A3": 15.5, "largest_move_of_the_host_A": 0.49, "guest_Bader_charge_e": -1.65, "segregation_energy_eV": -5.26}}, {"form": "interstitial, 0.8 Å from the plane, towards the SiO2", "such_places_per_nm2": 0.63, "r²SCAN": {"nearest_site_of_the_clean_cell_A": 2.38, "guest_to_neighbours_A": {"Si": [1.75, 1.77], "Mo": [2.35]}, "guest_Voronoi_volume_A3": 12.3, "largest_move_of_the_host_A": 0.75, "guest_Bader_charge_e": -1.62, "segregation_energy_eV": -5.04}}, {"form": "interstitial, 0.4 Å from the plane, towards the SiO2", "such_places_per_nm2": 0.63, "r²SCAN": {"nearest_site_of_the_clean_cell_A": 2.14, "guest_to_neighbours_A": {"Si": [1.69, 1.78]}, "guest_Voronoi_volume_A3": 13.5, "largest_move_of_the_host_A": 0.45, "guest_Bader_charge_e": -1.63, "segregation_energy_eV": -4.8}}, {"form": "interstitial, 0.5 Å from the plane, towards the SiO2", "such_places_per_nm2": 0.63, "r²SCAN": {"nearest_site_of_the_clean_cell_A": 2.05, "guest_to_neighbours_A": {"Si": [1.66, 1.7]}, "guest_Voronoi_volume_A3": 14.7, "largest_move_of_the_host_A": 0.57, "guest_Bader_charge_e": -1.69, "segregation_energy_eV": -4.64}}, {"form": "interstitial, on the plane", "such_places_per_nm2": 0.63, "r²SCAN": {"nearest_site_of_the_clean_cell_A": 1.21, "guest_to_neighbours_A": {"Si": [1.66], "Mo": [2.12, 2.17]}, "guest_Voronoi_volume_A3": 15.9, "largest_move_of_the_host_A": 0.88, "guest_Bader_charge_e": -1.42, "segregation_energy_eV": -4.51}}], "lowest_form": {"segregation_energy_eV": {"r²SCAN": -5.33, "PBEsol": -4.91, "RPBE": -4.89}, "agreement": "The methods agree on the sign. In r²SCAN, PBEsol and RPBE the interface binds the guest. They span 0.44 eV, or 8% of the largest."}, "cohesion": {"method": "The cell is parted between its two materials by 13 Å of vacuum, with a dipole correction, and relaxed. The change in the work of separation is the guest's energy on the faces less that in its lowest form at the interface (Rice and Wang's measure), so a positive one strengthens it and a negative one embrittles it. This is ideal brittle parting, with no plasticity, and it matters only as far as the guest gathers there. r²SCAN relaxed 4 of the potential's forms on the faces. The two materials stay joined at the cell's second interface.", "lab_check": "This sort missed its lab check, of the sign of a guest's effect on adhesion. With the guest in the lowest form that counted on either face, r²SCAN (in some cases r²SCAN+rVV10) had the right sign in 12 of 13 cases where it lowers a measured adhesion, and in 6 of 11 where it raises one (3 of 11 before we found values on oxides' faces unsound, and stopped counting them). With the guest kept on the wire's face those were 9 of 13 and 9 of 11. Most of the measurements are loose, and a bare face can be far more reactive than a real one.", "doubts": ["The bare oxygen-rich face is far more reactive than a real one, and the lowest way of pairing its oxygens wasn't searched for.", "Some of these results are doubtful; see the notes after them."], "with_the_guest_on_the_face_of_the_wire": {"form": "added, 0.5 Å beyond the outermost plane of the face of MoSi2, with an atom of Si pushed out of its site", "r²SCAN": {"site_without_the_guest": {"neighbours": "2 Si at a mean 2.38 Å and 2 Mo at a mean 2.62 Å"}, "guest_to_the_pushed_atom_A": 4.76, "guest_off_that_site_A": 2.2, "guest_to_neighbours_A": {"Si": [1.67], "Mo": [1.92]}, "largest_move_of_the_host_but_for_the_pushed_atom_A": 0.71, "guest_Bader_charge_e": -1.35, "segregation_energy_eV": -4.89}, "change_in_work_of_separation_eV_per_guest": {"r²SCAN": 0.43, "PBEsol": 0.35, "RPBE": 0.12}, "at_this_coverage": {"r²SCAN": {"J_m2": 0.04, "percent_of_the_clean_work": 0.8}}, "agreement": "The methods agree on the sign. In r²SCAN, PBEsol and RPBE it raises the work of this parting, which may not be the easiest. They span 0.31 eV, or 72% of the largest."}, "with_the_guest_on_the_face_of_the_other_material": "No value is given. That parting may be the easier one.", "notes_on_the_results": {"doubts": ["In a form that counts on the faces, the pushed Si atom lies 4.8 Å from the guest. So they're nearly two separate defects, which may gain more by parting further than was allowed.", "In r²SCAN, PBEsol and RPBE, on the faces, the cell without the guest is magnetic, and the guest can change its moments.", "The clean MoSi2 parts more easily within itself, so this isn't where the joint would break, and its own atoms may also gain by staying on the other face.", "So its faces are metastable, and the value of a guest that disturbs them is unsure by up to about 1.0 eV."]}}, "structure": {"about": "The lowest form at the interface, relaxed in r²SCAN, in Å, from the guest outwards. The interface is normal to z.", "cell": [[13.552, 0.0, 0.0], [6.744, 11.755, 0.0], [-0.349, -0.021, 22.942]], "atoms": "O 0.00 0.00 0.00; Si -1.06 -1.31 -0.17; Mo 0.54 0.08 -1.80; O -0.17 -2.49 0.52; O 2.45 0.71 0.62; O -2.34 -1.03 0.80; O 0.69 0.94 2.65; Si 1.71 1.71 1.66; O 0.85 2.89 0.95; O -2.00 1.13 2.24; Si -0.05 3.20 -0.35; Si 3.27 -0.33 -0.32; Mo -1.52 -1.28 -2.66; Si -1.70 1.33 -2.60; Si -3.10 0.18 1.54; Si -0.78 1.11 3.31; Si 0.76 -3.21 1.61; O 1.79 -2.18 2.35; Si 0.69 -2.58 -2.59; Mo 0.56 2.65 -2.59; Mo 2.87 -1.19 -2.55; Si 2.82 1.40 -2.59; O -1.41 3.91 0.23; O -3.97 1.14 0.58; O -1.01 -0.16 4.26; O 2.89 2.43 2.47; Si -3.80 -0.03 -2.55; O -0.25 -3.94 2.63; O 4.71 -0.37 0.43; O 1.73 -4.33 0.94; Si -0.43 -0.61 -4.79; O -0.86 2.52 4.08; O -4.16 -0.51 2.54; Si -1.47 -3.96 -2.51; Si 3.12 -2.07 3.30; Si -1.67 3.96 -2.64; O -2.14 -2.58 3.84; Si -4.63 2.25 -0.37; Mo 1.80 0.70 -4.82; O 2.98 -0.75 4.22; Si -0.47 1.97 -4.81; Si -3.78 -2.62 -2.59; Si -1.61 -1.50 4.92; Si -1.79 -4.01 3.14; Mo -3.94 2.60 -2.63; Si 2.99 -3.81 -2.52; Si 1.79 -1.90 -4.81; O 4.50 -1.96 2.45; O -2.89 -4.32 2.00; Si 3.00 3.97 -2.55; Mo -2.74 0.67 -4.85; Si 2.06 -5.21 -0.38; Si -2.30 5.02 1.05; O -3.31 4.24 2.05; O -4.75 -3.23 0.45; Si 5.23 0.06 -2.53; Mo -0.44 -3.26 -4.82; Mo 0.79 -5.23 -2.48; Si 0.58 5.26 -2.53; Si -2.70 -1.95 -4.86; Si 5.57 -1.31 1.43; Si 4.31 2.65 3.20; Si 1.79 3.30 -4.82; O -0.37 -2.15 5.73; Si -0.27 3.83 4.81; O 0.19 4.96 3.74; Si -4.09 -4.65 0.95; Si 4.05 -0.62 -4.78; Si 5.15 -2.60 -2.53; O 3.26 -3.41 4.18; Si -5.87 -2.35 -0.35; O 4.56 1.41 4.21; Si 3.75 0.34 5.14; Mo 5.18 2.67 -2.62; O -3.48 -5.42 -0.34; Si -2.75 3.28 -4.86; Si -5.64 -0.44 3.18; O 5.54 2.75 2.15; Si 4.06 1.99 -4.78; O -2.87 -1.05 5.85; O 1.05 3.37 5.63; O 2.64 1.17 5.99; Mo -0.47 4.60 -4.81; Mo -6.06 -1.35 -2.57; O -3.27 5.87 0.03; Si 1.80 -4.55 -4.76; Mo -3.79 -5.21 -2.49; O -1.77 -5.20 4.23; O -4.53 3.25 4.13; Si -4.98 -0.65 -4.79; O 4.14 4.04 3.98; Mo 4.06 -3.23 -4.80; O -5.72 0.88 4.08; O 1.21 -4.34 5.50; Si -2.70 -4.58 -4.74; Si 0.68 0.03 -7.10; O -6.85 -0.37 2.11; Si -5.00 1.97 -4.80; O -3.91 1.42 5.94; Si 0.56 -3.22 6.49; Si 2.63 -4.73 4.85; Si 1.73 2.34 6.68; O -5.83 -1.77 4.05; O 5.68 4.64 0.32; Si -1.59 1.32 -7.06; Mo -1.58 -1.29 -7.07; O 2.38 -5.87 3.75; O -1.46 4.38 5.78; Si -5.10 2.02 5.02; Mo 5.14 5.19 -1.48; Si -3.26 0.20 6.80; Si -0.46 -5.86 -4.75; Mo 0.66 2.64 -7.06; Si 0.66 -2.59 -7.10; Si 6.55 3.65 1.26; Mo -4.96 -3.26 -4.80; O -7.20 -2.48 0.64; Si -6.05 -3.95 -2.55; O 0.53 1.67 7.53; Mo 2.93 -1.29 -7.04; Si 2.91 1.32 -7.06; O 4.85 -0.45 6.05; O -1.89 0.66 7.52; Mo 4.04 4.61 -4.81; O 1.78 -2.44 7.20; O -5.29 -5.47 1.74; Si 7.38 1.26 -2.55; Mo 6.31 0.65 -4.82; O 7.54 2.68 0.40; Si -3.84 0.02 -7.09; O -4.98 -3.86 5.27; Si -1.57 -3.89 -7.08; Si -1.59 3.94 -7.10; Si -6.30 -3.18 4.64; Mo -3.87 2.65 -7.08; Si -3.85 -2.61 -7.10; Si 4.46 5.24 5.00; Si -0.61 1.00 8.44; O -0.39 -4.01 7.51; Si 6.27 3.29 -4.79; O -3.04 -3.85 7.02; Si 2.93 -3.89 -7.05; Si 2.94 3.95 -7.08; O 3.12 5.66 5.80; O 2.71 3.20 7.66; O -6.85 -4.18 3.49; Si 7.36 3.96 -2.59; Si 5.20 0.02 -7.06; Si 0.66 5.25 -7.06; Mo 0.69 -5.21 -7.09; Si -7.22 -1.95 -4.78; Si 5.50 -1.77 6.76; Si -2.32 5.35 6.77; Si -4.94 -5.85 -4.77; Si -4.25 -4.73 6.40; O -4.36 -0.26 7.91; Si -6.63 -5.56 2.68; O 7.57 4.47 2.23; Mo 5.18 2.63 -7.04; Si 5.18 -2.60 -7.07; O 4.38 -2.48 7.65; Si 2.91 -2.49 8.36; O 0.00 -0.25 9.26; Si -1.87 -4.14 8.12; Si -0.45 -0.60 -9.37; Mo -6.10 -1.30 -7.05; O 5.62 4.71 5.99; Mo 1.81 0.67 -9.28; O -3.43 4.54 7.65; Mo -3.82 -5.20 -7.07; Si -0.44 1.96 -9.38; O 7.21 2.54 5.90; O 5.29 2.66 7.64; Mo -2.73 0.69 -9.27; Si 1.84 -1.91 -9.36; Si -7.23 -4.55 -4.80; O 2.76 -1.24 9.34; O -7.49 -2.86 5.70; Mo -0.44 -3.22 -9.33; Si 3.99 2.87 8.58; O -1.15 2.01 9.62; Si -2.69 -1.93 -9.34; Si 1.77 3.25 -9.28; Si 6.38 3.56 6.82; O -7.98 -5.77 1.77; O -2.02 -3.15 9.39; Si -6.07 -3.89 -7.09; Si 4.02 -0.64 -9.26; Si 5.17 5.25 -7.06; Mo -8.38 -5.20 -2.66; Si -2.74 3.26 -9.34; O -6.75 -1.33 7.64; Si 7.45 1.31 -7.05; Mo -0.48 4.59 -9.27; O 2.74 -3.87 9.22; O 3.62 1.63 9.58; Si -5.63 -0.84 8.68; Si 4.04 1.97 -9.39; Si 8.97 4.45 3.05; O -2.06 -5.66 8.63; O -5.37 -5.08 7.49; Si 1.80 -4.53 -9.38; Si -5.00 -0.65 -9.35; Mo 4.08 -3.23 -9.27; O 0.56 5.15 9.42; O -4.51 2.83 9.37; Si -4.96 1.98 -9.39; Si -2.71 -4.56 -9.43; Mo 8.54 4.60 -4.82; Si 0.35 -0.10 10.94; Si -0.47 -5.75 -9.35; Si 7.45 3.95 -7.07; Mo -4.96 -3.23 -9.35; Mo 4.06 4.57 -9.29; O -5.14 -2.02 9.74; Mo 6.33 0.67 -9.27; Si 9.70 5.15 -2.63; Si 2.50 1.34 10.99; Si -1.94 1.39 11.13; O 4.46 3.95 9.73; O 7.44 4.28 7.78; Si 6.30 3.17 -9.21; O -6.42 0.21 9.70; Mo -1.60 -1.22 -11.47; Mo 2.66 -1.26 11.34; Mo 0.29 2.59 11.43; Si 0.36 -2.61 11.44; Si -1.92 -3.76 11.03; Si 2.66 -3.87 10.91; Si -7.20 -1.94 -9.31; Si -6.61 -5.36 8.48; Si -3.73 0.07 -11.42; Si -4.94 -5.85 -9.37; Mo -8.35 -5.20 -7.05; Si -9.47 -5.84 -4.82; Si -1.56 3.98 -11.44; Si -4.17 -2.60 11.18; Si 0.28 5.15 11.10; Mo -4.17 2.55 11.29; Si 2.78 3.95 -11.36; O -6.88 -4.10 9.47; Si 5.17 0.02 -11.32; O -7.99 -5.66 7.71; Mo 0.30 -5.16 11.36; Si 4.65 5.60 10.23; Mo 4.82 2.50 11.38; O -9.86 -5.29 5.93; Si -7.21 -4.58 -9.35; Si 5.24 -2.68 -11.43; Si 8.83 4.23 8.60; Si 9.67 5.24 -7.09; Mo -6.49 -1.28 11.40; Mo -4.19 -5.23 11.40; Si 7.05 1.32 11.12; Si -6.48 -4.02 11.15; Mo 8.58 4.58 -9.40; Si 6.79 4.31 -11.18; O 8.62 5.34 9.79; Si -9.47 -5.83 -9.32; Mo -8.34 -5.22 -11.46; Si 9.38 5.39 11.33"}, "notes_on_the_results": {"doubts": ["The clean interface is only metastable. ", "In r²SCAN, at the interface, the cell without the guest is magnetic, which may be an artefact."]}, "run_times": ["relaxations with the learned potential PET-MAD, which propose the guest's sites, 4 runs (81 to 260 atoms): 119 to 1,208 s each on 16 vCPUs (AMD EPYC, Intel Xeon).", "r²SCAN relaxation, 10 runs (81 to 82 atoms): 50 to 176 s each on 8 vCPUs (AMD EPYC).", "r²SCAN single point, with a search for lower electronic states, in the DFT code, 5 runs (81 to 82 atoms): 267 to 437 s each on 8 vCPUs (AMD EPYC).", "PBEsol stresses of the perfect crystal, for its lattice, in the DFT code (3 atoms): 20 s on 16 vCPUs (AMD EPYC).", "PBEsol single point, with a search for lower electronic states, in the DFT code, 4 runs (81 to 82 atoms): 125 to 253 s each on 8 vCPUs (AMD EPYC).", "RPBE stresses of the perfect crystal, for its lattice, in the DFT code (3 atoms): 19 s on 16 vCPUs (AMD EPYC).", "RPBE single point, with a search for lower electronic states, in the DFT code, 4 runs (81 to 82 atoms): 143 to 227 s each on 8 vCPUs (AMD EPYC).", "r²SCAN relaxation, 10 runs (260 to 261 atoms): 307 to 1,440 s each on 16 vCPUs (AMD EPYC, Intel Xeon).", "r²SCAN single point, with a search for lower electronic states, in the DFT code, 4 runs (260 to 261 atoms): 72 to 262 s each on one H200.", "r²SCAN relaxation, 13 runs (260 to 433 atoms): 17 to 63 s each on one H100.", "r²SCAN single point, with a search for lower electronic states, in the DFT code, 8 runs (261 to 433 atoms): 61 to 461 s each on one H100.", "PBEsol single point, with a search for lower electronic states, in the DFT code, 5 runs (261 to 433 atoms): 28 to 159 s each on one H100.", "PBEsol single point, with a search for lower electronic states, in the DFT code, 2 runs (260 atoms): 39 to 122 s each on one H200.", "RPBE single point, with a search for lower electronic states, in the DFT code, 5 runs (261 to 433 atoms): 34 to 150 s each on one H100.", "RPBE single point, with a search for lower electronic states, in the DFT code, 2 runs (260 atoms): 56 to 138 s each on one H200.", "r²SCAN relaxation (260 atoms): 58 s on one H200.", "rev-vdW-DF2 stresses of the perfect crystal, for its lattice, in the DFT code (3 atoms): 36 s on 16 vCPUs (Intel Xeon).", "rev-vdW-DF2 single point, with a search for lower electronic states, in the DFT code, 2 runs (81 to 82 atoms): 183 to 313 s each on 8 vCPUs (AMD EPYC, Intel Xeon).", "rev-vdW-DF2 single point, with a search for lower electronic states, in the DFT code, 2 runs (432 to 433 atoms): 29 to 45 s each on one H100."]}